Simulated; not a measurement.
{"formula": "Cs3BaMg2H9", "space_group": "P-3m1", "property": "relaxed structure and formation energy", "method": {"name": "r²SCAN", "program": "dft", "known_error": "On compounds other than oxides and halides in our tests, it missed measured formation enthalpies by 0.06 eV per atom and volumes by 1.6% on average. Its competing phases and elements may have used any of our builds. Put on one zero, their energies agreed within 0.13 meV per atom in nine of ten, but about one magnetic run in fifty ended in another state."}, "notes": ["A learned potential took the relaxation's first steps, and DFT finished it. No distortion of lower symmetry was looked for, except any that an order of spins or orbitals brings, so the crystal may be unstable against one.", "The hull is built from a list of measured and predicted phases of these elements, in the same method. Most of those were relaxed by a learned potential and then loosely by DFT, which in a few left the potential's cell as it was.", "The formation energy leaves out zero-point energy, which matters with so much hydrogen.", "A label such as Cs1 counts that element's sites, in the structure's order.", "The formation energy is relative to bcc Cs, bcc Ba, hcp Mg and H₂ molecules.", "Our list of phases has no other structure of this formula, so none was compared.", "The gap in r²SCAN is typically 20 to 30% too narrow, by our tests."], "structure": {"cell": {"a": 6.323, "c": 7.86}, "sites": [["Cs", "1a", 0, 0, 0], ["Cs", "2d", "1/3", "2/3", 0.3165], ["Ba", "1b", 0, 0, 0.5], ["Mg", "2d", "1/3", "2/3", 0.8424], ["H", "3e", 0.5, 0, 0], ["H", "6i", 0.1865, 0.8135, 0.6994]], "relaxed_in": "r²SCAN", "before_relaxation": {"source": "a calculated one from the Alexandria database", "space_group": "P-3m1", "cell": {"a": 6.318, "c": 7.903}, "sites": [["Cs", "1a", 0, 0, 0], ["Cs", "2d", "1/3", "2/3", 0.3109], ["Ba", "1b", 0, 0, 0.5], ["Mg", "2d", "1/3", "2/3", 0.8419], ["H", "3e", 0.5, 0, 0], ["H", "6i", 0.1857, 0.8143, 0.7005]]}}, "values": {"formation_energy_eV_per_atom": -0.34, "energy_above_hull_meV_per_atom": 64, "cohesive_energy_eV_per_atom": 2.24, "band_gap_eV": 3.01, "gap_is_direct": true, "least_direct_gap_eV": 3.01, "density_g_per_cm3": 3.62, "volume_Å3_per_atom": 18.14, "magnetic_order": "none", "dimensions_of_bonding": 3, "is_polar": false, "nearest_neighbours_Å": {"Mg–H": 1.96, "Ba–H": 2.57, "Cs–H": 3.09}, "neighbours": {"Cs1": "12 H (6 at 3.12 and 6 at 3.16 Å) [CsH₁₂ cuboctahedron]", "Cs2": "12 H (3 at 3.09, 6 at 3.17 and 3 at 3.41 Å) [CsH₁₂ cuboctahedron]", "Ba": "6 H at 2.57 Å [BaH₆ octahedron, angles 87 to 93°]", "Mg": "6 H (3 at 1.96 and 3 at 2.21 Å) [MgH₆ octahedron, uneven bonds]", "H1": "2 Mg at 2.21 Å (180° apart) and 4 Cs (2 at 3.09 and 2 at 3.16 Å)", "H2": "1 Mg at 1.96 Å, 1 Ba at 2.57 Å and 4 Cs (1 at 3.12, 2 at 3.17 and 1 at 3.41 Å)"}, "shortest_distances_of_other_pairs_Å": {"Cs–Mg": 3.73, "Cs–Ba": 3.93}, "lowest_mixture_of_other_formulas": [{"formula": "Cs3MgH5", "space_group": "I4/mcm", "share_of_atoms": 0.36, "formation_energy_eV_per_atom": -0.318, "structure_is_from": "the Materials Project"}, {"formula": "Cs4Mg3H10", "space_group": "Cmce", "share_of_atoms": 0.34, "formation_energy_eV_per_atom": -0.346, "structure_is_from": "the Materials Project"}, {"formula": "Ba2MgH6", "space_group": "P-3m1", "share_of_atoms": 0.3, "formation_energy_eV_per_atom": -0.571, "structure_is_from": "the Materials Project"}], "energy_above_that_mixture_meV_per_atom": 64}, "notes_on_the_results": {"notes": ["Through its 6 H, Ba shares corners with 6 Mg. Through its 6 H, Mg shares corners with 3 Ba and 3 Mg (Mg–H–Mg 180°). That count leaves out Cs.", "No moments survive from a start with parallel spins.", "The band gap is direct, at M."]}, "run_times": {"relaxation_and_ground_state": ["The learned potential PET-MAD, first guess at the structure, which DFT may not use (15 atoms): 20 s on 4 vCPUs (Intel Xeon).", "r²SCAN single point, 2 runs (15 atoms): 11 s (144 k-points) and 12 s (36 k-points, spin-polarised) on 4 vCPUs (Intel Xeon).", "r²SCAN relaxation (15 atoms, 36 k-points, 4 steps): 7 s on 4 vCPUs (Intel Xeon).", "r²SCAN single point with band energies, 2 runs (15 atoms, 36 k-points): 15 s (bands at 36 k-points) and 19 s (bands at 51 k-points) on 4 vCPUs (Intel Xeon).", "Together these used 5.6 vCPU-minutes."]}}